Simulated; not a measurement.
{"formula": "NiGa5", "space_group": "I4/mcm", "property": "optical response and colour of a metal", "method": {"name": "r²SCAN", "program": "dft", "known_error": "In our tests on 21 metals, its reflectance near 633 nm missed the measured one by 4 percentage points in the median, but by 19 to 28 in copper, TiN and AuAl₂, and in an earlier test by 38 in VN."}, "notes": ["The spectrum is that of independent particles, without local fields or spin–orbit coupling. The free electrons' damping isn't calculated, but taken as 0.1 eV. The transitions between bands are smeared by 0.1 eV, and their lifetimes, which would smooth peaks and dips, are left out.", "A reflectance is a flat surface's at normal incidence, and the colour is that of its mirror reflection in daylight. They and ε are means over polarisations. The film is free-standing and has that mean ε, and the sunlight is AM1.5G. The sphere is far smaller than the wavelength, and a value for a range is a mean over photon energy.", "The lowest plasmon is taken as the first energy at which ε₁ rises through zero with an ε₂ under 2, or under 5 if that zero is sharp. The strongest peak of energy loss can lie far higher. Over 8 eV ε₁ often grazes zero, so the plasmon can be many eV wide, and another zero could have counted. Its energy hasn't been tested against measurement."], "values": {"unscreened_plasma_energy_of_free_electrons_eV": 5.09, "least_unscreened_plasma_energy_over_polarisations_eV": 3.79, "polarisation_of_plasmon_and_onset": "along c", "lowest_plasmon_eV": 14.84, "interband_onset_eV": null, "reflectance_percent": {"450 nm": 72, "550 nm": 73, "633 nm": 73, "650 nm": 72}, "permittivity_at_633_nm": {"ε1": -14, "ε2": 54}, "interband_ε2": {"0.5 eV": 40, "0.75 eV": 70, "1 eV": 61, "1.25 eV": 57, "1.5 eV": 66, "2 eV": 52, "3 eV": 22, "5 eV": 5.6}, "plasmonic_quality_−ε1/ε2_at_633_nm": 0.25, "colour_CIELAB": {"L*": 88, "a*": 0, "b*": 1, "C*": 1}, "sunlight_absorbed_by_an_opaque_piece_percent": 29, "daylight_through_a_10_nm_film_percent": 8, "width_of_hyperbolic_range_eV": 0.0, "absorption_of_a_small_sphere_in_water_um2_per_um3": {"400 to 700 nm": 6.9, "700 to 1350 nm": 2.1}, "mean_interband_ε2_from_800_to_2500_nm": 61}, "structure": {"cell": {"a": 6.276, "c": 9.604}, "sites": [["Ni", "4a", 0, 0, 0.25], ["Ga", "4c", 0, 0, 0], ["Ga", "16l", 0.1505, 0.6505, 0.1431]], "relaxed_in": "r²SCAN", "starting_structure": "a calculated one from the Materials Project"}, "ground_state": {"method": "r²SCAN", "program": "dft", "energy_above_hull_meV_per_atom": 35, "magnetic_order": "none"}, "notes_on_the_results": {"notes": ["The free electrons' plasma energy is 5.09 eV (3.8 across c and 7.0 along c). The plasmon is given for light polarised along c, where the crystal conducts best. With the transitions between bands, the lowest plasmon lies at 14.84 eV, where that polarisation's ε₁ rises through zero and ε₂, with the free electrons' part, is 0.21.", "Up to 8 eV, the mean ε₂ of the transitions between bands has local peaks of 71 at 0.8 eV and 66 at 1.5 eV. For light polarised along c, the ε₂ of the transitions between bands is already over 1 at 0.3 eV, the lowest energy that is looked at, so no onset is given. A clear window, in which it stays under 1 just above the plasmon, is looked for only where the plasmon lies under 5 eV.", "At 633 nm, depending on the polarisation, it reflects 71% across c and 76% along c, a contrast of 5 points.", "The absorption of a small sphere of it in water has no strong, clear peak between 0.5 and 5 eV, but rises to 48 μm² per μm³ by 5 eV. The sphere's plasmon needs ε₁ near −3.5 and a small ε₂.", "From 0.44 eV to 1.87 eV, ε₁ is negative for one polarisation and positive for another. But to count as hyperbolic it has to be larger in size than ε₂ in both, and no such range is 0.05 eV wide. Within that stretch it comes nearest at 0.58 eV, where ε is 39 + 46i across c and −75 + 91i along c."]}, "run_times": {"this_property": ["r²SCAN single point with independent-particle optics (12 atoms, 7×7×7 k-mesh, 68 empty bands): 25 min on 4 vCPUs (Intel Xeon)."]}}